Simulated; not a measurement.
{"formula": "P4S4", "space_group": "C2/c", "property": "refractive index and optical absorption", "method": {"name": "r²SCAN+rVV10 by independent particles, moved to HSE06's gap, without excitons, local fields, phonons or spin–orbit coupling", "program": "dft", "known_error": "In our tests on three crystals of molecules or rare-gas atoms the refractive index was 6 to 9% too high, partly because their relaxed cells are denser than the measured ones."}, "notes": ["The onsets rest on HSE06's gap, which is too narrow in such crystals, and leave out excitons, which lower a real edge and so take back much of that error, or reverse it. In our two tests, that gap lay 0.3 and 0.4 eV above the measured edge of absorption.", "The remaining notes are on the crystal's structure and ground state.", "A real form can lie above another if it is made at high pressure or temperature. DFT can also misrank two forms, as r²SCAN puts rutile above anatase, and hcp Co above bcc.", "In a crystal of molecules, the gap in r²SCAN+rVV10 was typically 35 to 45% narrower than by G₀W₀ in our tests."], "values": {"refractive_index_at_long_wavelengths": 2.47, "electronic_permittivity": 6.12, "refractive_index_at_589_nm": 2.62, "refractive_index_at_589_nm_by_polarisation": {"at 23° from c": 2.59, "along b": 2.62, "at 35° from a": 2.66}, "birefringence_at_long_wavelengths": 0.044, "birefringence_at_589_nm": 0.072, "abbe_number": 12, "onset_of_direct_absorption_at_1_per_μm_eV": 3.07, "onset_above_band_gap_eV": 0.17, "onset_of_direct_absorption_at_10_per_μm_eV": 3.32, "direct_absorption_at_589_nm_per_μm": 0, "efficiency_of_an_ideal_solar_cell_0.5_μm_thick_by_direct_absorption_percent": 3.8}, "structure": {"cell": {"a": 9.699, "b": 9.074, "c": 8.647, "beta": 102.92}, "sites": [["P", "8f", 0.001, 0.2011, 0.4363], ["P", "8f", 0.1523, 0.3864, 0.3727], ["S", "4e", 0, 0.05, 0.25], ["S", "4e", 0, 0.5381, 0.25], ["S", "8f", 0.1986, 0.2943, 0.166]], "relaxed_in": "r²SCAN+rVV10", "starting_structure": "a measured one from the Crystallography Open Database"}, "ground_state": {"method": "r²SCAN+rVV10", "program": "dft", "energy_above_hull_meV_per_atom": 24, "magnetic_order": "none"}, "notes_on_the_results": {"notes": ["Every transition is moved up by 0.72 eV, which makes the least direct gap 2.94 eV, as in HSE06. The band gap in HSE06 is 2.89 eV, and without phonons nothing is absorbed between the two.", "The transition across r²SCAN+rVV10's least direct gap, at Γ, is forbidden or nearly so: its Kane energy 2|p|²/m is under 0.01 eV. The first transition at that point whose mean Kane energy is 1 eV or more lies 1.84 eV higher.", "Some polarisation reaches 1 per μm at 3.02 eV, and at 3.18 eV all of them do, a spread of 0.15 eV. The first polarisation lies at 50° from a and the last along b, 90° apart.", "Up to 10 eV, the mean ε₂, smoothed by 0.1 eV, has a peak of 9.6 at 5.7 eV.", "Sunlight (AM1.5G) offers 2.5 mA/cm² above the band gap of 2.89 eV, of which a film 500 nm thick on a mirror, with no reflection at its front, absorbs 1.6 by direct transitions. With only the radiative loss of a perfect absorber with that gap, a film's efficiency would be 3.8%.", "The remaining notes are on the crystal's structure and ground state.", "The crystal lies 24 meV per atom above another structure of this formula, one built by analogy with a form of PSe, in space group P2_1/c, whose strongest bonds, judged by their lengths, form chains."]}, "run_times": {"this_property": ["HSE06 single point with band energies (16 atoms, 30 k-points, bands at 6 k-points): 15 s on 16 vCPUs (AMD EPYC).", "r²SCAN+rVV10 single point with independent-particle optics (16 atoms, 45 k-points, 113 bands, k·p interpolation between the k-points): 80 s on 4 vCPUs (Intel Xeon).", "r²SCAN+rVV10 single point with independent-particle optics (16 atoms, 45 k-points, 1 k-point for the optics, 28 empty bands): 40 s on 4 vCPUs (Intel Xeon).", "Together these used 12 vCPU-minutes."]}}